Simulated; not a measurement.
{"title": "Selective deposition: binding and first reactions of toluidine [p-toluidine] on methylated amorphous SiO₂ (a model of SiOCH), with 2.8 Si–CH₃ and 1.4 OH per nm²", "notation": "A star marks what is bound to the surface.", "series": [{"series": "Selective deposition: toluidine [p-toluidine] on each surface", "what_changes": "the surface"}, {"series": "Selective deposition: each inhibitor on methylated amorphous SiO₂ (a model of SiOCH), with 2.8 Si–CH₃ and 1.4 OH per nm²", "what_changes": "the inhibitor"}], "method": {"slab": "The slab was cut from a glass that the learned potential PET-MAD-S 1.6 quenched from the melt, and that r²SCAN+rVV10 relaxed to zero stress. Its lower part is held, and the cut bonds there are capped with H or OH. That potential chose which silanols to condense, and CH₃ then took the place of four of the six OH that were left. One OH lies in the open, and the other is sheltered, on a Si that also bears a CH₃. r²SCAN+rVV10 relaxed that, and found none of a learned potential's annealed forms lower. For this record DFT relaxed all but the 34 held atoms of the slab's 109 (Si₂₉C₄H₂₀O₅₆), in a periodic cell of 12.05 by 12.04 Å at 91° (1.45 nm²) that is 32.5 Å high.", "dft": "Plane-wave PAW DFT, with a cutoff of 540 eV (around which the plane waves fade out), the Γ point alone, Gaussian smearing of 0.01 eV and a dipole correction. Each gas is one molecule in a box, at the same cutoff. Structures were converged on r²SCAN+rVV10's own forces, to 0.03 eV/Å unless a doubt says otherwise, by our optimiser, in which a learned potential only chooses the next point. Each energy is then a single point with a search for lower electronic states, magnetic ones included. The values in HSE06-D3(BJ), optB88-vdW, rev-vdW-DF2 and ωB97M-V are such single points on r²SCAN+rVV10's structures, and not those methods' own minima or saddles.", "search_for_poses": "Poses of the whole molecule were proposed by the learned potential PET-MAD-S 1.6.0 and another learned potential, from 240 starts and by brief heating. DFT relaxed 6 of the lowest. The bound state is the lowest that stayed whole, of those and of the reactions' own starts, and a lower one may exist.", "search_for_reactions": "The sorts of reaction were chosen by rule, from the molecule's groups and the face's sites. Each was searched with the potential PET-MAD (PET-MAD-S 1.6, learned from r²SCAN without spin), with D3(BJ) added, from many docked starts at a few sites of each kind and from the lowest poses, by climbing from half-made bonds and by driving them. A second search with a learned potential proposed further paths. DFT followed the likeliest paths of the likeliest sorts, going by their tops and by how firmly their products are held. A product is its own path's, and a lower one may lie at another site. A saddle has a negative curvature in DFT, and was followed down on both sides. No barrier was searched for between the gas, the bound state and a path's own start, unless its outcome or doubts say so. A lower path, or another reaction altogether, may exist.", "warnings": "The optimiser's points go through the program's interface for dynamics, which can warn of a trajectory's energy whenever the search jumps to an unrelated structure. A real change of electronic state at a given structure shows against its single point, and is then listed as a doubt.", "states": "All of these are r²SCAN+rVV10's, unless a key names another method. An atom's number is its place in the cell, and a bonded neighbour is any atom within about 1.3 times the sum of the covalent radii, which at a saddle can be a mere contact. Energies count from the surface before the step, with any arriving gas far away. An imaginary wavenumber is from DFT's curvature along a direction that the optimiser's model gave, so its size is a lower limit. A slab's gap and edges are those of the whole thin slab at its k-points, surface states and underside included, so they aren't the material's own. Where a molecule has no bound empty level, its LUMO is a state of its box. The dipole is the whole cell's, and is positive where its positive end is on top. Lists of vibrations hold the other atoms still, and so can give a smaller imaginary one. Positions are those of the molecule and the atoms that hold it, with the vacuum along +z."}, "known_errors": ["This method's transition states missed our check against measurements: r²SCAN+rVV10 put 18 of 19, mostly of small molecules on silicon and metals, lower against the gas than experiments do, and was off by 0.38 eV on average (76% of their mean size, or 3.7 decades in a rate at 250 °C), and rev-vdW-DF2 by 0.30 eV (59%). A second check judged r²SCAN+rVV10's mean errors by pass marks that we fixed beforehand. Its measurements are mostly of small molecules, and its desorptions mostly of weakly bound ones, near 200 K. The 55 free-energy barriers to desorption from metals were 22% off, mostly too high, which passes, but is no better than guessing one value for all (rev-vdW-DF2 was 30% off, mostly too low, and misses). Without Au and Ag r²SCAN+rVV10's error is 32%, which would miss. The 31 on bare oxides and graphite were 18% off, which passes (rev-vdW-DF2 was 29% off, and misses). The 20 prefactors of desorption were 1.5 decades off, mostly too high, which only just passes, but is no better than guessing one value for all. The 16 free-energy barriers to a first reaction on metals were 26% off, mostly too low, which misses (rev-vdW-DF2 was 26% off, mostly too low, and misses). The 14 free-energy barriers to a layer's decomposition on metals were 51% off, mostly too high, which misses, and is no better than guessing one value for all (rev-vdW-DF2 was 50% off, and misses). The worst was four times too high, in a perfect layer that left its fragments no free site, and 3 more layers gave no value. The 10 chances that a precursor reacts at a collision were 4.2 decades off, too high in 8, which misses, and is no better than guessing one value for all (rev-vdW-DF2 was 4.0 decades off, too high in 8, and misses). About half of those references are our estimates from the dose that saturates a face, whereas the calculation is for its best site. The 12 chances that H₂ or CH₄ reacts at a collision with a metal were 1.6 decades off, too high in 12, which passes (rev-vdW-DF2 was 1.0 decades off, too high in 10, and passes). The 43 full layers' densities were 27% off, which misses. On metals the outcome was right for 42 of 43 molecules that react on heating, and 18 of 27 that leave whole, which misses. Another 5 of its slowest cases hadn't ended. No rate was checked for a precursor of Mo, Ru or Hf, on a native oxide, or for any precursor on a layer.", "In r²SCAN+rVV10, 39 bound states moved by 0.02 eV on average (1% of the binding), and by 0.2 eV at most. The tops of 34 fastest reactions moved by 0.11 eV (11% of the barrier): four were lower by 0.1 to 0.5 eV, and three were higher, the worst by 0.8 and 1.2 eV. Once a slower reaction's top fell by 0.5 eV, which made it the fastest. Both searches share their potentials and their rules for sites, so they can miss the same path.", "Outside the rates, energies are electronic ones, extrapolated to no smearing, with no zero-point, thermal or entropy terms and no spin–orbit coupling. They hold for this slab and coverage, and the slab's size wasn't varied for this case.", "The face is one ideal slab, without steps, defects or impurities other than any that its description names, and it carries one such molecule in each cell.", "These are calculated steps on ideal slabs, and no forecast of whether or where a film grows, even where the methods agree. A rule that we built on such steps called 22 of 50 published cases of selective deposition rightly (44%), where always saying “no selectivity” gets 25.", "The SiOCH slab may not be in its lowest form. "], "doubts": ["This is one patch of 1.5 nm² of one glass, whose sites differ from each other and from other patches'. It has strained small rings, and hollows about 5 Å deep. Its methyls are all on top, where a real low-k film also has them inside, and often pores."], "binding": {"value": {"quantity": "adsorption energy, which is negative where it binds. With its sign turned it's the barrier to desorption, if none lies in the way of adsorption", "eV": {"r²SCAN+rVV10": -1.03, "HSE06-D3(BJ)": -1.15, "optB88-vdW": -1.27, "rev-vdW-DF2": -1.0, "ωB97M-V": -1.1}, "agreement": "The slab's 5 methods with dispersion agree on the sign, and span 0.27 eV, or 26% of r²SCAN+rVV10's value."}, "relaxed_poses_above_the_lowest_in_r²SCAN+rVV10_eV": "0.00, 0.00, 0.00, 0.00, 0.00, 0.19. These are the relaxations' own energies, before any search for a lower magnetic state.", "held_by": "1 hydrogen bond between its N and the face's H and 1 hydrogen bond between its H and the face's O", "shortest_distances_Å": {"its N to the face's H": 1.91, "its H to the face's O": 2.29}, "states": {"the surface alone": {"bonded_neighbours_Å": {"O61": "Si52 1.62, Si67 1.63", "H107": "O106 0.96"}, "bader_charges_e": {"O61": -1.68, "H107": 0.61}, "gap_eV": {"r²SCAN+rVV10": 6.29, "HSE06-D3(BJ)": 7.33}, "band_edges_from_the_vacuum_eV": {"r²SCAN+rVV10": {"highest_filled": -7.73, "lowest_empty": -1.43}, "HSE06-D3(BJ)": {"highest_filled": -8.57, "lowest_empty": -1.24}}, "dipole_e_Å": -0.13}, "the free molecule": {"bonded_neighbours_Å": {"N115": "H123 1.01, H124 1.01, C114 1.39", "H123": "N115 1.01"}, "bader_charges_e": {"N115": -1.15, "H123": 0.38}, "homo_lumo_gap_eV": {"r²SCAN+rVV10": 4.11, "HSE06-D3(BJ)": 4.86}}, "the bound molecule": {"bonded_neighbours_Å": {"O61": "Si52 1.63, Si67 1.64", "H107": "O106 0.98", "N115": "H124 1.01, H123 1.01, C114 1.42", "H123": "N115 1.01"}, "bader_charges_e": {"O61": -1.69, "H107": 0.63, "N115": -1.13, "H123": 0.4, "sum over the atoms from the gas": 0.06}, "gap_eV": {"r²SCAN+rVV10": 4.11, "HSE06-D3(BJ)": 4.78}, "dipole_e_Å": -0.05}}, "vibrations": {"method": "r²SCAN+rVV10, harmonic, with imaginary wavenumbers written as negative", "moving_atoms": "C7H10N", "zero_point_energy_less_the_reactants_eV": 0.07, "wavenumbers_per_cm": [3574, 3485, 3220, 3179, 3158, 3141, 3140, 3102, 3066, 3010, 1653, 1646, 1620, 1543, 1493, 1472, 1452, 1397, 1376, 1340, 1273, 1234, 1202, 1162, 1118, 1053, 1036, 1020, 998, 975, 951, 902, 846, 839, 826, 757, 730, 697, 658, 512, 470, 432, 423, 371, 342, 303, 184, 135, 98, 87, 71, 62, 44, 32]}, "positions_Å": "Si52 1.99 0.30 12.12; O61 2.91 -0.41 13.27; Si67 3.53 -1.76 13.95; O106 -0.83 0.96 15.87; H107 0.15 1.04 15.84; C110 3.76 6.57 16.76; C111 3.41 5.12 16.59; C112 3.54 4.48 15.36; C113 3.14 3.16 15.18; C114 2.58 2.45 16.24; N115 2.05 1.15 16.03; C116 2.47 3.07 17.49; C117 2.89 4.38 17.65; H118 4.56 6.72 17.49; H119 4.08 7.01 15.81; H120 2.90 7.14 17.11; H121 3.94 5.02 14.51; H122 3.25 2.68 14.21; H123 2.50 0.69 15.25; H124 2.15 0.56 16.85; H125 2.04 2.52 18.32; H126 2.78 4.85 18.62"}, "reactions": [{"sort": "condensation of its N–H with the face's O–H group", "equation": "OH* + toluidine → C₇H₈N* + H₂O", "reacting_bonds": {"where_the_path's_search_began": "in place of an OH bonded to one Si", "bonds_to_form": ["H123–O106", "Si71–N115"], "bonds_to_break": ["N115–H123", "Si71–O106"]}, "outcome": "One saddle was found on the path. At the path's start the molecule had already made a five-fold adduct with the face. Driven back in DFT, that crossed a saddle at about +0.07 eV in r²SCAN+rVV10, which isn't clearly above the rest of the path.", "values": [{"quantity": "barrier, from the bound molecule to the highest saddle", "eV": {"r²SCAN+rVV10": 1.92, "HSE06-D3(BJ)": 1.99, "optB88-vdW": 2.0, "rev-vdW-DF2": 1.91, "ωB97M-V": 1.99}, "agreement": "The slab's 5 methods with dispersion span 0.09 eV, or 5% of r²SCAN+rVV10's value."}, {"quantity": "energy of the highest saddle, from the reactants apart", "eV": {"r²SCAN+rVV10": 0.89, "HSE06-D3(BJ)": 0.84, "optB88-vdW": 0.73, "rev-vdW-DF2": 0.91, "ωB97M-V": 0.89}, "agreement": "The slab's 5 methods with dispersion agree on the sign, and span 0.18 eV, or 20% of r²SCAN+rVV10's value."}, {"quantity": "reaction energy with all the products on the surface, from the reactants apart", "eV": {"r²SCAN+rVV10": -0.17, "HSE06-D3(BJ)": -0.29, "optB88-vdW": -0.34, "rev-vdW-DF2": -0.12, "ωB97M-V": -0.27}, "agreement": "The slab's 5 methods with dispersion agree on the sign, and span 0.22 eV, or 129% of r²SCAN+rVV10's value."}, {"quantity": "reaction energy with the by-product in the gas, from the reactants apart", "eV": {"r²SCAN+rVV10": 0.18, "HSE06-D3(BJ)": 0.03, "optB88-vdW": 0.01, "rev-vdW-DF2": 0.18, "ωB97M-V": 0.06}, "agreement": "The slab's 5 methods with dispersion agree on the sign, and span 0.17 eV, or 94% of r²SCAN+rVV10's value."}, {"quantity": "desorption energy of the by-product, which includes the surface's relaxation afterwards, with no barrier searched for", "eV": {"r²SCAN+rVV10": 0.35, "HSE06-D3(BJ)": 0.32, "optB88-vdW": 0.36, "rev-vdW-DF2": 0.3, "ωB97M-V": 0.33}, "agreement": "The slab's 5 methods with dispersion agree on the sign, and span 0.06 eV, or 17% of r²SCAN+rVV10's value."}], "states": [{"state": "the path's start", "is": "a minimum", "energy_eV": -0.04, "lengths_Å": {"H123–O106": 2.4, "Si71–N115": 2.03, "N115–H123": 1.02, "Si71–O106": 1.68}, "bonded_neighbours_Å": {"Si71": "O78 1.64, O106 1.68, O65 1.69, O66 1.71, N115 2.03", "O106": "H107 0.96, Si71 1.68", "N115": "H123 1.02, H124 1.02, C114 1.45, Si71 2.03", "H123": "N115 1.02"}, "bader_charges_e": {"Si71": 3.33, "O106": -1.42, "N115": -1.24, "H123": 0.4, "sum over the atoms from the gas": 0.06}, "gap_eV": {"r²SCAN+rVV10": 4.73, "HSE06-D3(BJ)": 5.45}, "dipole_e_Å": 0.27}, {"state": "the saddle", "is": "a saddle", "energy_eV": 0.89, "lengths_Å": {"H123–O106": 1.22, "Si71–N115": 1.84, "N115–H123": 1.29, "Si71–O106": 1.95}, "angles_deg": {"N115–H123–O106": 134, "Si71–O106–H123": 73, "H123–N115–Si71": 76, "O106–Si71–N115": 75}, "imaginary_wavenumber_per_cm": 1118, "bonded_neighbours_Å": {"Si71": "O78 1.63, O66 1.67, O65 1.68, O106 1.95, N115 1.84", "O106": "H107 0.96, H123 1.22, Si71 1.95", "N115": "H124 1.02, H123 1.29, C114 1.44, Si71 1.84", "H123": "O106 1.22, N115 1.29"}, "bader_charges_e": {"Si71": 3.32, "O106": -1.29, "N115": -1.47, "H123": 0.57}, "gap_eV": {"r²SCAN+rVV10": 4.77, "HSE06-D3(BJ)": 5.47}, "dipole_e_Å": 0.21}, {"state": "the path's end", "is": "a minimum", "energy_eV": -0.17, "lengths_Å": {"H123–O106": 0.96, "Si71–N115": 1.7, "N115–H123": 2.37, "Si71–O106": 3.81}, "bonded_neighbours_Å": {"Si71": "O78 1.61, O65 1.62, O66 1.65, N115 1.70", "O106": "H123 0.96, H107 0.96", "N115": "H124 1.01, C114 1.41, Si71 1.70", "H123": "O106 0.96"}, "bader_charges_e": {"Si71": 3.33, "O106": -1.18, "N115": -1.61, "H123": 0.57}, "gap_eV": {"r²SCAN+rVV10": 3.94, "HSE06-D3(BJ)": 4.6}, "dipole_e_Å": -0.2}, {"state": "the surface after the step", "is": "a minimum", "lengths_Å": {"Si71–N115": 1.7}, "bonded_neighbours_Å": {"Si71": "O78 1.62, O65 1.62, O66 1.65, N115 1.70", "N115": "H124 1.01, C114 1.40, Si71 1.70"}, "bader_charges_e": {"Si71": 3.33, "N115": -1.6}, "gap_eV": {"r²SCAN+rVV10": 3.9, "HSE06-D3(BJ)": 4.54}, "band_edges_from_the_vacuum_eV": {"r²SCAN+rVV10": {"highest_filled": -5.11, "lowest_empty": -1.2}, "HSE06-D3(BJ)": {"highest_filled": -5.55, "lowest_empty": -1.0}}, "dipole_e_Å": 0.02}, {"state": "the leaving gas", "is": "a molecule of H₂O", "lengths_Å": {"H123–O106": 0.96}, "bonded_neighbours_Å": {"O106": "H107 0.96, H123 0.96", "H123": "O106 0.96"}, "bader_charges_e": {"O106": -1.14, "H123": 0.57}, "homo_lumo_gap_eV": {"r²SCAN+rVV10": 7.22, "HSE06-D3(BJ)": 7.97}}], "vibrations_at_its_top": {"method": "r²SCAN+rVV10, harmonic, with imaginary wavenumbers written as negative", "moving_atoms": "C7H10NOSi", "zero_point_energy_less_the_reactants_eV": -0.03, "wavenumbers_per_cm": [3798, 3477, 3168, 3166, 3153, 3148, 3145, 3081, 3019, 1826, 1647, 1626, 1602, 1539, 1487, 1484, 1439, 1396, 1363, 1339, 1247, 1237, 1236, 1201, 1135, 1059, 1038, 1008, 979, 958, 871, 860, 844, 836, 822, 795, 748, 723, 672, 649, 643, 605, 546, 528, 464, 423, 413, 373, 328, 301, 255, 234, 163, 140, 116, 96, 84, 39, 35, -1119]}, "positions_Å": {"the saddle": "O65 10.75 1.63 13.46; O66 10.69 -0.86 13.96; Si71 10.22 0.58 14.66; O78 8.73 1.24 14.79; O106 9.74 -0.45 16.25; H107 10.20 -1.30 16.28; C110 16.55 0.03 17.72; C111 15.17 0.32 17.20; C112 14.95 1.25 16.19; C113 13.66 1.57 15.76; C114 12.56 0.95 16.36; N115 11.21 1.31 16.04; C116 12.78 -0.01 17.35; C117 14.07 -0.32 17.75; H118 16.73 -1.05 17.75; H119 17.31 0.49 17.09; H120 16.66 0.41 18.74; H121 15.79 1.73 15.71; H122 13.50 2.30 14.98; H123 10.44 0.47 16.63; H124 11.08 2.32 16.06; H125 11.93 -0.48 17.84; H126 14.21 -1.06 18.54", "the surface after the step": "O65 10.76 1.81 13.44; O66 10.60 -0.77 13.91; Si71 10.26 0.71 14.53; O78 8.69 1.01 14.79; C110 16.35 0.21 17.84; C111 14.94 0.40 17.37; C112 14.66 0.96 16.12; C113 13.35 1.13 15.68; C114 12.28 0.73 16.48; N115 10.96 0.91 16.06; C116 12.55 0.17 17.74; C117 13.86 0.02 18.17; H118 16.61 -0.85 17.86; H119 17.05 0.70 17.18; H120 16.49 0.60 18.85; H121 15.48 1.27 15.48; H122 13.15 1.60 14.73; H124 10.29 0.91 16.82; H125 11.73 -0.15 18.37; H126 14.05 -0.41 19.14"}}, {"sort": "scission of its N–H bond", "equation": "toluidine → C₇H₈N* + H*, by N–H scission, opening one of the face's Si–O bonds", "reacting_bonds": {"where_the_path's_search_began": "with the molecule's H brought to an O atom bonded to two Si, and its N to a Si atom bonded to four O, across the bond between those", "bonds_to_form": ["H123–O61", "N115–Si52"], "bonds_to_break": ["N115–H123", "O61–Si52"]}, "outcome": "One saddle was found on the path.", "values": [{"quantity": "barrier, from the bound molecule to the highest saddle", "eV": {"r²SCAN+rVV10": 1.89, "HSE06-D3(BJ)": 1.9, "optB88-vdW": 1.91, "rev-vdW-DF2": 1.93, "ωB97M-V": 1.91}, "agreement": "The slab's 5 methods with dispersion span 0.04 eV, or 2% of r²SCAN+rVV10's value."}, {"quantity": "energy of the highest saddle, from the reactants apart", "eV": {"r²SCAN+rVV10": 0.86, "HSE06-D3(BJ)": 0.74, "optB88-vdW": 0.64, "rev-vdW-DF2": 0.94, "ωB97M-V": 0.81}, "agreement": "The slab's 5 methods with dispersion agree on the sign, and span 0.30 eV, or 35% of r²SCAN+rVV10's value."}, {"quantity": "reaction energy with all the products on the surface, from the reactants apart", "eV": {"r²SCAN+rVV10": 0.47, "HSE06-D3(BJ)": 0.32, "optB88-vdW": 0.2, "rev-vdW-DF2": 0.53, "ωB97M-V": 0.34}, "agreement": "The slab's 5 methods with dispersion agree on the sign, and span 0.33 eV, or 70% of r²SCAN+rVV10's value."}], "states": [{"state": "the saddle", "is": "a saddle", "energy_eV": 0.86, "lengths_Å": {"H123–O61": 1.19, "N115–Si52": 1.85, "N115–H123": 1.25, "O61–Si52": 2.23}, "angles_deg": {"N115–H123–O61": 140, "Si52–O61–H123": 69, "H123–N115–Si52": 83, "O61–Si52–N115": 68}, "imaginary_wavenumber_per_cm": 738, "bonded_neighbours_Å": {"Si52": "O54 1.61, O33 1.62, O53 1.63, O61 2.23, N115 1.85", "O61": "H123 1.19, Si67 1.59, Si52 2.23", "N115": "H124 1.02, H123 1.25, C114 1.43, Si52 1.85", "H123": "O61 1.19, N115 1.25"}, "bader_charges_e": {"Si52": 3.32, "O61": -1.55, "N115": -1.48, "H123": 0.58, "sum over the atoms from the gas": -0.04}, "gap_eV": {"r²SCAN+rVV10": 4.53, "HSE06-D3(BJ)": 5.24}, "dipole_e_Å": -0.1}, {"state": "the path's end", "is": "a minimum", "energy_eV": 0.47, "lengths_Å": {"H123–O61": 0.99, "N115–Si52": 1.74, "N115–H123": 1.62, "O61–Si52": 3.07}, "bonded_neighbours_Å": {"Si52": "O54 1.59, O53 1.60, O33 1.62, N115 1.74", "O61": "H123 0.99, Si67 1.59", "N115": "H124 1.01, C114 1.43, Si52 1.74", "H123": "O61 0.99"}, "bader_charges_e": {"Si52": 3.33, "O61": -1.51, "N115": -1.56, "H123": 0.63, "sum over the atoms from the gas": -0.09}, "gap_eV": {"r²SCAN+rVV10": 4.34, "HSE06-D3(BJ)": 4.99}, "dipole_e_Å": -0.23}]}], "rates": {"about": "Rates are by transition-state theory, from each named method's energies on r²SCAN+rVV10's structures, with a value for each temperature. The spread is the range of the methods' logarithms. rev-vdW-DF2 and optB88-vdW are close kin, so their agreement shows little. Gases are ideal, with their translation, rigid rotation, symmetry number and spin. Calculated vibrations are r²SCAN+rVV10's harmonic ones, of the whole molecule and of the surface's light atoms that it engages. A small imaginary one counts as real, and any under 50 cm⁻¹ is raised to that. Estimated vibrations come from a rule of ours, which turns a gas's rigid motions into soft vibrations and is fitted to calculated ones, so their prefactors are only typical ones. On 919 calculated states, most of them outside that fit, it misses the free energy's thermal part by 12% on average (about 13-fold in a rate at 280 °C), and by far more with bulky ligands, so it's shifted to match a like calculated state where there is one. Every site is taken to cover 0.2 nm², to match the calculated one, to ignore its neighbours and to trap each molecule that strikes it while it's empty. Desorption follows from that by detailed balance. “At once” marks a constant over kT/h, about 10¹³ s⁻¹, where this theory fails and no spread is given. A reaction's rate is how fast an unreacted site is converted for good, if that were its only reaction. A product can fall back until its by-product leaves, or until a further step uses it up, which is assumed to take a second. Only the time that a site spends unreacted is counted, so a rate can exceed that step's. The rate includes the wait for a molecule, so it can't exceed the collisions, and methods that all reach that limit may still differ on the barrier. Tunnelling, other conformers and a weakly bound molecule's free gliding are left out, so the spread isn't the whole error. These are single steps on an ideal face, and not rates of growth.", "celsius": [150, 250, 350, 450], "gas_pressure_Pa": 10, "log10_collisions_with_a_site_per_second": [4.4, 4.3, 4.3, 4.3], "the_whole_molecule": {"vibrations": "calculated", "entropy_of_adsorption_J_per_mol_K_at_250_C_and_1_bar": -195, "desorption": {"log10_prefactor_per_second_at_250_C": 18.3, "arrhenius_activation_energy_eV_at_250_C": {"r²SCAN+rVV10": 0.92, "rev-vdW-DF2": 0.89, "optB88-vdW": 1.16, "HSE06-D3(BJ)": 1.05, "ωB97M-V": 0.99}, "log10_rate_constant_per_second": {"r²SCAN+rVV10": [7.4, 9.5, 10.9, 11.9], "rev-vdW-DF2": [7.7, 9.8, 11.1, 12.1], "optB88-vdW": [4.5, 7.2, 9.0, 10.2], "HSE06-D3(BJ)": [5.9, 8.3, 9.9, 11.0], "ωB97M-V": [6.5, 8.8, 10.3, 11.4], "spread": [3.2, 2.6, 2.1, 1.9]}}, "log10_share_of_sites_taken_if_it_did_not_react": {"r²SCAN+rVV10": [-3.0, -5.1, -6.6, -7.6], "rev-vdW-DF2": [-3.3, -5.4, -6.8, -7.8], "optB88-vdW": [-0.4, -2.8, -4.7, -6.0], "HSE06-D3(BJ)": [-1.5, -3.9, -5.6, -6.7], "ωB97M-V": [-2.1, -4.4, -6.0, -7.1], "spread": [2.9, 2.6, 2.1, 1.8]}}, "reactions": [{"equation": "OH* + toluidine → C₇H₈N* + H₂O", "vibrations": "calculated", "over_its_transition_state_from_the_bound_molecule": {"log10_prefactor_per_second_at_250_C": 12.0, "arrhenius_activation_energy_eV_at_250_C": {"r²SCAN+rVV10": 1.83, "rev-vdW-DF2": 1.82, "optB88-vdW": 1.91, "HSE06-D3(BJ)": 1.9, "ωB97M-V": 1.9}, "log10_rate_constant_per_second": {"r²SCAN+rVV10": [-9.7, -5.6, -2.7, -0.7], "rev-vdW-DF2": [-9.6, -5.5, -2.7, -0.6], "optB88-vdW": [-10.7, -6.4, -3.4, -1.3], "HSE06-D3(BJ)": [-10.6, -6.3, -3.4, -1.2], "ωB97M-V": [-10.6, -6.3, -3.3, -1.2], "spread": [1.1, 0.9, 0.7, 0.7]}}, "log10_reverse_rate_constant_per_second": {"r²SCAN+rVV10": [-1.3, 0.9, 2.4, 3.5], "rev-vdW-DF2": [-0.9, 1.3, 2.7, 3.7], "optB88-vdW": [-1.4, 0.8, 2.3, 3.4], "HSE06-D3(BJ)": [-2.1, 0.3, 1.9, 3.0], "ωB97M-V": [-2.5, 0.0, 1.6, 2.8], "spread": [1.6, 1.3, 1.1, 0.9]}, "desorption_of_its_by_product": {"log10_prefactor_per_second_at_250_C": 14.5, "arrhenius_activation_energy_eV_at_250_C": {"r²SCAN+rVV10": 0.24, "rev-vdW-DF2": 0.19, "optB88-vdW": 0.24, "HSE06-D3(BJ)": 0.21, "ωB97M-V": 0.22}, "log10_rate_constant_per_second": {"r²SCAN+rVV10": [11.6, 12.1, 12.5, 12.7], "rev-vdW-DF2": [12.2, 12.7, 12.9, 13.1], "optB88-vdW": [11.5, 12.1, 12.5, 12.7], "HSE06-D3(BJ)": [11.9, 12.4, 12.8, 13.0], "ωB97M-V": [11.8, 12.3, 12.7, 12.9], "spread": [0.7, 0.6, 0.4, 0.4]}}, "log10_chance_that_a_colliding_molecule_reacts_before_it_leaves": {"r²SCAN+rVV10": [-17.1, -15.1, -13.6, -12.6], "rev-vdW-DF2": [-17.3, -15.2, -13.8, -12.7], "optB88-vdW": [-15.2, -13.5, -12.4, -11.5], "HSE06-D3(BJ)": [-16.5, -14.6, -13.2, -12.2], "ωB97M-V": [-17.1, -15.1, -13.7, -12.6], "spread": [2.1, 1.7, 1.4, 1.2]}, "log10_rate_per_site_per_second_if_it_were_the_only_reaction": {"r²SCAN+rVV10": [-12.7, -10.7, -9.3, -8.3], "rev-vdW-DF2": [-12.9, -10.9, -9.5, -8.4], "optB88-vdW": [-11.1, -9.2, -8.1, -7.2], "HSE06-D3(BJ)": [-12.1, -10.2, -8.9, -8.0], "ωB97M-V": [-12.7, -10.7, -9.3, -8.3], "spread": [1.8, 1.7, 1.4, 1.2]}}, {"equation": "toluidine → C₇H₈N* + H*, by N–H scission, opening one of the face's Si–O bonds", "note": "By r²SCAN+rVV10 at 150 °C its product mostly falls back, so its rate rests on the assumed further step, and would be higher if that is quicker.", "vibrations": "calculated and estimated", "over_its_transition_state_from_the_bound_molecule": {"log10_prefactor_per_second_at_250_C": 12.0, "log10_rate_constant_per_second": {"r²SCAN+rVV10": [-9.4, -5.3, -2.5, -0.5], "rev-vdW-DF2": [-9.9, -5.7, -2.9, -0.8], "optB88-vdW": [-9.7, -5.5, -2.7, -0.7], "HSE06-D3(BJ)": [-9.5, -5.4, -2.6, -0.6], "ωB97M-V": [-9.6, -5.5, -2.7, -0.6], "spread": [0.5, 0.4, 0.4, 0.3]}}, "log10_rate_per_site_per_second_if_it_were_the_only_reaction": {"r²SCAN+rVV10": [-20.9, -19.8, -19.1, -18.6], "rev-vdW-DF2": [-21.6, -20.4, -19.6, -19.0], "optB88-vdW": [-18.0, -17.3, -17.0, -16.7], "HSE06-D3(BJ)": [-19.2, -18.4, -17.9, -17.5], "ωB97M-V": [-19.4, -18.6, -18.0, -17.6], "spread": [3.6, 3.1, 2.6, 2.3]}}]}, "run_times": ["placing of the adsorbate's starts, by geometry alone: 4 s on 4 vCPUs (Intel Xeon).", "relaxations with a learned potential, and not DFT, 2 runs (126 atoms): 1 to 55 s each on one shared H100.", "anneals by molecular dynamics, and relaxations with a learned potential, and not DFT, 3 runs (123 to 126 atoms): 29 to 55 s each on one shared H100.", "search for poses with the learned potential PET-MAD-S 1.6.0 and D3 (126 atoms): 1,845 s on 16 vCPUs (Intel Xeon).", "r²SCAN+rVV10 relaxation, with the learned potential PET-MAD choosing the steps, 12 runs (109 to 126 atoms): 42 to 86 s each on 16 vCPUs (AMD EPYC, Intel Xeon).", "r²SCAN+rVV10 single point, with a search for lower electronic states, 13 runs (109 to 126 atoms): 48 to 169 s each on 16 vCPUs (AMD EPYC, Intel Xeon).", "r²SCAN+rVV10 relaxation of a molecule in the DFT code, with the learned potential PET-MAD choosing the steps, 2 runs (3 to 17 atoms): 24 to 42 s each on 8 vCPUs (AMD EPYC, Intel Xeon).", "r²SCAN+rVV10 single point of a molecule in the DFT code, with a search for lower electronic states, 2 runs (3 to 17 atoms): 14 to 44 s each on 8 vCPUs (AMD EPYC).", "search for the step's paths with the learned potential PET-MAD and D3(BJ), 2 runs (126 atoms): 4,452 to 4,489 s each on 16 vCPUs (AMD EPYC, Intel Xeon).", "first guesses at the step's saddles with the learned potential PET-MAD and D3(BJ), 2 runs (126 atoms): 293 to 713 s each on 16 vCPUs (AMD EPYC, Intel Xeon).", "searches for saddles and their ends with a learned potential, and not DFT, 6 runs (126 atoms): 31 to 364 s each on one shared H100.", "turning groups about their bonds, with no energies, 2 runs: 3 to 4 s each on 4 vCPUs (AMD EPYC).", "checks of the proposed structures with the learned potential PET-MAD and D3(BJ), 2 runs (126 atoms): 412 to 420 s each on 8 vCPUs (AMD EPYC).", "r²SCAN+rVV10 search for saddles and their ends in the DFT code, with the learned potential PET-MAD choosing the steps, 2 runs (126 atoms): 906 to 2,278 s each on 32 vCPUs (AMD EPYC, Intel Xeon).", "rev-vdW-DF2 single point of a molecule in the DFT code, with a search for lower electronic states, 2 runs (3 to 17 atoms): 13 to 29 s each on 8 vCPUs (AMD EPYC).", "optB88-vdW single point of a molecule in the DFT code, with a search for lower electronic states, 2 runs (3 to 17 atoms): 13 to 26 s each on 8 vCPUs (AMD EPYC).", "HSE06-D3(BJ) single point of a molecule in the DFT code, with a search for lower electronic states, 2 runs (3 to 17 atoms): 13 to 71 s each on 8 vCPUs (AMD EPYC, Intel Xeon).", "ωB97M-V single point of a molecule in the DFT code, with a search for lower electronic states, 2 runs (3 to 17 atoms): 41 to 105 s each on 8 vCPUs (AMD EPYC).", "rev-vdW-DF2 single point, with a search for lower electronic states, 2 runs (109 to 126 atoms): 34 to 122 s each on 16 vCPUs (AMD EPYC, Intel Xeon).", "optB88-vdW single point, with a search for lower electronic states, 2 runs (109 to 126 atoms): 43 to 57 s each on 16 vCPUs (AMD EPYC).", "HSE06-D3(BJ) single point, with a search for lower electronic states (109 atoms): 16 s on one H200.", "ωB97M-V single point, with a search for lower electronic states (109 atoms): 32 s on one H200.", "rev-vdW-DF2 single points on 3 structures in the DFT code, with a search for lower electronic states (126 atoms): 364 s on 16 vCPUs (Intel Xeon).", "optB88-vdW single points on 3 structures in the DFT code, with a search for lower electronic states (126 atoms): 372 s on 16 vCPUs (Intel Xeon).", "HSE06-D3(BJ) single points on 3 structures in the DFT code, with a search for lower electronic states (126 atoms): 1,441 s on 16 vCPUs (Intel Xeon).", "ωB97M-V single points on 3 structures in the DFT code, with a search for lower electronic states (126 atoms): 4,815 s on 16 vCPUs (Intel Xeon).", "rev-vdW-DF2 single points on 4 structures in the DFT code, with a search for lower electronic states (126 atoms): 170 s on 16 vCPUs (AMD EPYC).", "optB88-vdW single points on 4 structures in the DFT code, with a search for lower electronic states (126 atoms): 233 s on 16 vCPUs (AMD EPYC).", "HSE06-D3(BJ) single points on 4 structures in the DFT code, with a search for lower electronic states (126 atoms): 888 s on 16 vCPUs (Intel Xeon).", "ωB97M-V single points on 4 structures in the DFT code, with a search for lower electronic states (126 atoms): 2,510 s on 16 vCPUs (AMD EPYC).", "r²SCAN+rVV10 force constants by finite differences in the DFT code, 11 runs (109 to 126 atoms): 55 to 2,082 s each on 16 vCPUs (AMD EPYC, Intel Xeon).", "r²SCAN+rVV10 force constants by finite differences in the DFT code, 2 runs (3 to 17 atoms): 110 to 420 s each on 8 vCPUs (AMD EPYC, Intel Xeon).", "HSE06-D3(BJ) single point, with a search for lower electronic states (126 atoms): 892 s on 16 vCPUs (Intel Xeon).", "ωB97M-V single point, with a search for lower electronic states (126 atoms): 1,989 s on 16 vCPUs (Intel Xeon).", "r²SCAN+rVV10 search for saddles and their ends in the DFT code, with the learned potential PET-MAD choosing the steps (126 atoms): 1,134 s on 16 vCPUs (Intel Xeon)."]}